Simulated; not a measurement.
{"formula": "CaSc4Au5", "space_group": "P4/mmm", "property": "optical response and colour of a metal", "method": {"name": "r²SCAN", "program": "dft", "known_error": "In our tests on 21 metals, its reflectance near 633 nm missed the measured one by 4 percentage points in the median, but by 19 to 28 in copper, TiN and AuAl₂, and in an earlier test by 38 in VN."}, "notes": ["The spectrum is that of independent particles, without local fields or spin–orbit coupling. The free electrons' damping isn't calculated, but taken as 0.1 eV. The transitions between bands are smeared by 0.1 eV, and their lifetimes, which would smooth peaks and dips, are left out.", "A reflectance is a flat surface's at normal incidence, and the colour is that of its mirror reflection in daylight. They and ε are means over polarisations. The film is free-standing and has that mean ε, and the sunlight is AM1.5G. The sphere is far smaller than the wavelength, and a value for a range is a mean over photon energy. The dip is the lowest clear local minimum from 390 to 750 nm, and its place is only rough.", "r²SCAN puts the filled d bands of Au too high, so any transitions from them begin too low, in a true metal by some tenths of an eV.", "The lowest plasmon is taken as the first energy at which ε₁ rises through zero with an ε₂ under 2, or under 5 if that zero is sharp. The strongest peak of energy loss can lie far higher. Over 8 eV ε₁ often grazes zero, so the plasmon can be many eV wide, and another zero could have counted. Its energy hasn't been tested against measurement."], "values": {"unscreened_plasma_energy_of_free_electrons_eV": 4.85, "least_unscreened_plasma_energy_over_polarisations_eV": 3.5, "polarisation_of_plasmon_and_onset": "across c", "lowest_plasmon_eV": 11.74, "interband_onset_eV": null, "reflectance_percent": {"450 nm": 29, "550 nm": 36, "633 nm": 51, "650 nm": 53}, "permittivity_at_633_nm": {"ε1": -3.5, "ε2": 6.2}, "dip_in_reflectance": {"wavelength_nm": 480, "reflectance_percent": 28}, "interband_ε2": {"0.5 eV": 114, "0.75 eV": 30, "1 eV": 12, "1.25 eV": 7.1, "1.5 eV": 6.3, "2 eV": 5.9, "3 eV": 7.5, "5 eV": 7.1}, "plasmonic_quality_−ε1/ε2_at_633_nm": 0.56, "colour_CIELAB": {"L*": 68, "a*": 11, "b*": 11, "C*": 16}, "sunlight_absorbed_by_an_opaque_piece_percent": 39, "daylight_through_a_10_nm_film_percent": 56, "width_of_hyperbolic_range_eV": 0.0, "absorption_of_a_small_sphere_in_water_um2_per_um3": {"400 to 700 nm": 28, "700 to 1350 nm": 8.0}, "mean_interband_ε2_from_800_to_2500_nm": 24}, "structure": {"cell": {"a": 3.42, "c": 17.208}, "sites": [["Ca", "1a", 0, 0, 0], ["Sc", "2g", 0, 0, 0.2078], ["Sc", "2g", 0, 0, 0.4028], ["Au", "1d", 0.5, 0.5, 0.5], ["Au", "2h", 0.5, 0.5, 0.1204], ["Au", "2h", 0.5, 0.5, 0.3064]], "relaxed_in": "r²SCAN", "starting_structure": "a calculated one from the Alexandria database"}, "ground_state": {"method": "r²SCAN", "program": "dft", "energy_above_hull_meV_per_atom": 8, "magnetic_order": "none"}, "notes_on_the_results": {"notes": ["The free electrons' plasma energy is 4.85 eV (5.4 across c and 3.5 along c). The plasmon is given for light polarised across c, where the crystal conducts best. That polarisation's ε₁ first rises through zero at 2.34 eV, but with an ε₂ of 5.5 that is too damped to count as a plasmon. The lowest zero that is sharp, or has little loss, is the plasmon at 11.74 eV.", "Up to 8 eV, the mean ε₂ of the transitions between bands has local peaks of 8.1 at 3.4 eV and 11 at 5.6 eV. For light polarised across c, the ε₂ of the transitions between bands is already over 1 at 0.3 eV, the lowest energy that is looked at, so no onset is given. A clear window, in which it stays under 1 just above the plasmon, is looked for only where the plasmon lies under 5 eV.", "At 633 nm, depending on the polarisation, it reflects 53% across c and 46% along c, a contrast of 8 points by the unrounded values.", "Between 0.5 and 5 eV, a small sphere of it in water absorbs with its most prominent peak at 2.11 eV, where its cross-section for each volume is 36 μm² per μm³ and ε is −2.1 + 5.5i. The sphere's plasmon needs ε₁ near −3.5 and a small ε₂.", "From 5.73 eV to 5.86 eV, ε₁ is negative for one polarisation and positive for another. But to count as hyperbolic it has to be larger in size than ε₂ in both, and no such range is 0.05 eV wide. Within that stretch it comes nearest at 5.78 eV, where ε is 0.32 + 9.6i across c and −0.44 + 11i along c."]}, "run_times": {"this_property": ["r²SCAN single point with independent-particle optics (10 atoms, 324 k-points, 162-point k-mesh for the optics, 163 bands, k·p interpolation between the k-points): 1.9 min on 4 vCPUs (AMD EPYC)."]}}